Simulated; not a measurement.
{"formula": "CrTa3(PO4)6", "space_group": "R3", "property": "refractive index and optical absorption", "method": {"name": "r²SCAN+U by independent particles, moved to HSE06's gap, without excitons, local fields, phonons or spin–orbit coupling", "program": "dft", "known_error": "We have no test on magnets, and in our tests on 54 other crystals with direct gaps over 1.2 eV, it missed the refractive index measured below the gap by 3% on average."}, "notes": ["In a magnet one shift for all transitions is crude, and those within an ion's own shell, which colour many such crystals, are missing.", "Spin–orbit coupling, which is left out, narrows the band gap by an estimated 0.07 eV, and may move the onsets by as much.", "The onsets share the error of HSE06's gap. In our tests on 44 magnetic insulators of 3d metals, HSE06 missed the measured gap, mostly an edge of absorption, by 0.7 eV on average, and was usually too wide.", "Coordinates of k are in the reciprocal axes of the conventional cell.", "The remaining notes are on the crystal's structure and ground state.", "In our tests on oxides, the gap in r²SCAN with a U missed measured ones by 0.5 eV on average, and was about as often too wide as too narrow.", "r²SCAN+U can choose the wrong magnetic order, or give one to a crystal that really has none."], "caution": "The crystal's structure or ground state is in some doubt; see the notes after the results.", "structure": {"cell": {"a": 8.597, "c": 22.245}, "sites": [["Cr", "3a", 0, 0, 0.0007], ["Ta", "3a", 0, 0, 0.2158], ["Ta", "3a", 0, 0, 0.4986], ["Ta", "3a", 0, 0, 0.7132], ["P", "9b", 0.0041, 0.2795, 0.104], ["P", "9b", 0.0078, 0.7176, 0.6073], ["O", "9b", 0.0115, 0.8194, 0.2649], ["O", "9b", 0.0155, 0.8235, 0.5504], ["O", "9b", 0.0492, 0.2107, 0.7608], ["O", "9b", 0.0576, 0.2098, 0.0511], ["O", "9b", 0.1525, 0.4749, 0.1158], ["O", "9b", 0.1608, 0.4725, 0.8289], ["O", "9b", 0.1818, 0.7223, 0.6156], ["O", "9b", 0.1749, 0.7113, 0.3272]], "relaxed_in": "r²SCAN+U (U = 1 eV on Cr)", "starting_structure": "a guess, made by putting other elements into another crystal's structure, and relaxing or resizing it with learned potentials"}, "values": {"refractive_index_at_long_wavelengths": 1.72, "electronic_permittivity": 2.95, "refractive_index_at_589_nm": 1.75, "refractive_index_at_589_nm_by_polarisation": {"across c": 1.75, "along c": 1.74}, "birefringence_at_long_wavelengths": 0.008, "birefringence_at_589_nm": 0.009, "abbe_number": 37, "onset_of_direct_absorption_at_1_per_μm_eV": 4.82, "onset_above_band_gap_eV": 0.05, "onset_of_direct_absorption_at_10_per_μm_eV": 5.78, "direct_absorption_at_589_nm_per_μm": 0, "efficiency_of_an_ideal_solar_cell_0.5_μm_thick_by_direct_absorption_percent": 0.0}, "ground_state": {"method": "r²SCAN+U", "program": "dft", "energy_above_hull_meV_per_atom": 0, "magnetic_order": "ferromagnetic", "kind_of_order_is_decided_in_this_method": false}, "notes_on_the_results": {"notes": ["Every transition is moved up by 1.34 eV, which makes the least direct gap 4.78 eV, as in HSE06. That is also its band gap.", "The transition across r²SCAN+U's least direct gap, at the zone-boundary point k = (0, 0.5, 1), is weak: its Kane energy 2|p|²/m is 0.05 eV, as a mean over polarisations (0.07 across c and 0.02 along c). That is summed over the 2 transitions within about 0.03 eV of the lowest. The first transition at that point whose mean Kane energy is 1 eV or more lies 1.40 eV higher.", "The polarisations' onsets lie close together: their spread, from where one reaches 1 per μm to where all do, is 0.01 eV.", "Up to 12 eV, the mean ε₂, smoothed, has a peak of 3.5 at 6.6 eV.", "The remaining notes are on the crystal's structure and ground state.", "The magnetic order is undecided, since the lowest states are too close to rank with confidence. The spins lie 8.6 Å or more apart and hardly couple, so they would be paramagnetic at all but the lowest temperatures."]}, "run_times": {"this_property": ["HSE06 single point with band energies (34 atoms, 16 k-points, bands at 3 k-points, spin-polarised): 2.8 min on 16 vCPUs (AMD EPYC).", "r²SCAN+U single point with independent-particle optics, 2 runs (34 atoms, 98 k-points, spin-polarised): 1.8 min (1 k-point for the optics, 74 empty bands) and 20 min (122 empty bands) on 16 vCPUs (AMD EPYC).", "Together these used 6.5 vCPU-hours."]}}